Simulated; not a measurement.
{"formula": "RuSi4P4", "space_group": "P1", "property": "electric field gradients and quadrupole couplings", "method": {"name": "r²SCAN", "program": "dft", "known_error": "In our tests on 74 crystals, 83 quadrupole couplings of various elements lay typically 10% from the measured ones, and within 25% four times in five, though small ones can be far off."}, "notes": ["The gradients are for atoms at rest. Vzz is the tensor's principal value of largest size. A coupling is the size of eQVzz/h, for the isotope's tabulated quadrupole moment Q (Stone, IAEA, INDC(NDS)-0833, 2021). A site's number counts its element's sites in the structure's order.", "The remaining notes are on the crystal's structure and ground state.", "The gap in r²SCAN is typically 20 to 30% too narrow, by our tests."], "caution": "Some of these results are doubtful; see the notes after them.", "values": {"sites": {"Ru": {"Vzz_1e21_V_per_m2": 2.4, "asymmetry": 0.59, "Vzz_axis": "at 82° to its shortest bond (to Si)", "isotope": "101Ru", "quadrupole_coupling_size_MHz": 26.7, "highest_NQR_line_MHz": 7.56}, "Si1": {"Vzz_1e21_V_per_m2": 1.73, "asymmetry": 0.28}, "Si2": {"Vzz_1e21_V_per_m2": -5.82, "asymmetry": 0.4}, "Si3": {"Vzz_1e21_V_per_m2": -5.24, "asymmetry": 0.31}, "Si4": {"Vzz_1e21_V_per_m2": -5.46, "asymmetry": 0.24}, "P1": {"Vzz_1e21_V_per_m2": -2.95, "asymmetry": 0.21}, "P2": {"Vzz_1e21_V_per_m2": -3.03, "asymmetry": 0.67}, "P3": {"Vzz_1e21_V_per_m2": 3.5, "asymmetry": 0.97}, "P4": {"Vzz_1e21_V_per_m2": 2.29, "asymmetry": 0.67}}}, "structure": {"cell": {"a": 4.952, "b": 5.652, "c": 6.18, "alpha": 85.5, "beta": 68.25, "gamma": 70.65}, "sites": [["Ru", "1a", 0, 0, 0], ["Si", "1a", 0.2373, 0.3456, 0.4334], ["Si", "1a", 0.3598, 0.5967, 0.8813], ["Si", "1a", 0.6712, 0.777, 0.2267], ["Si", "1a", 0.8451, 0.974, 0.6901], ["P", "1a", 0.1609, 0.0181, 0.3198], ["P", "1a", 0.3424, 0.2296, 0.7593], ["P", "1a", 0.6209, 0.4132, 0.1237], ["P", "1a", 0.7676, 0.6446, 0.5643]], "relaxed_in": "r²SCAN", "starting_structure": "a calculated one from the Materials Project"}, "ground_state": {"method": "r²SCAN", "program": "dft", "energy_above_hull_meV_per_atom": 0, "magnetic_order": "none"}, "notes_on_the_results": {"notes": ["By Löwdin's projections, Ru's d orbitals hold 7.59 electrons, and dxy + dx²−y² − (dxz + dyz)/2 − dz² is +0.07, with z along the axis of Vzz. These counts move charge from anions to cations, so they compare only between sites with like neighbours, and to about 0.03 electron. A positive imbalance makes Vzz more positive, but uneven p orbitals, which aren't counted, often outweigh it.", "Where the asymmetry is near 1, Vzz's sign and axis say little."]}, "run_times": {"this_property": ["r²SCAN single point with electric field gradients (9 atoms, 280 k-points): 9 s on 16 vCPUs (AMD EPYC).", "r²SCAN single point (9 atoms, 280 k-points): 9 s on 16 vCPUs (AMD EPYC).", "Together these used 4.8 vCPU-minutes."]}}